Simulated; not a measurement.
{"formula": "Al2SiTe", "space_group": "I-42d", "property": "point defect", "of": {"defect": "Si vacancy"}, "method": {"name": "r²SCAN+rVV10 supercell at one k-point, searched from several starting structures in PBEsol, corrected for its size, and set against HSE06's band edges", "program": "VASP 6.6.1, with our DFT code for the band edges and the permittivity, and pydefect 0.10.1 for the correction", "known_error": "Seven anion vacancies' levels were 0.6 eV from measured ones on average; formation energies were 0.5 eV off for Schottky and Frenkel pairs, nearly all in halides, and a like calculation of neutral oxygen vacancies was 0.8 eV off."}, "notes": ["Charges from +4 to −4 were calculated, in a supercell of 48 atoms whose images lie 11.1 Å apart. There, at one mean-value k-point, away from Γ, VASP relaxed 25 defect structures with PBEsol, and then, with r²SCAN+rVV10, the best at each charge that the defect held. A relaxation stops, often at its first step in the second functional, once it is predicted to gain under 4 meV more in the first or 8 meV in the second, and that gain is counted. One that runs out of steps may have up to 50 meV left. The size correction (after Kumagai and Oba) uses a static permittivity of 11.5 to 12.1 by axis.", "The remaining notes are on the crystal's structure and ground state.", "The gap in r²SCAN+rVV10 is typically 20 to 30% too narrow, by our tests.", "With spin–orbit coupling a gap in r²SCAN+rVV10 is usually too narrow, so it needn't be nearer the real one than the gap without."], "caution": "Some of these results are doubtful; see the notes after them.", "structure": {"cell": {"a": 5.941, "c": 11.883}, "sites": [["Al", "8d", 0.2047, 0.25, 0.125], ["Si", "4a", 0, 0, 0], ["Te", "4b", 0, 0, 0.5]], "relaxed_in": "r²SCAN+rVV10", "starting_structure": "a calculated one from the Alexandria database"}, "values": {"host_band_gap_eV": 1.58, "stable_charges": [2, 0, -1, -2], "further_charges_may_be_stable": true, "transition_levels": [{"charges": "+2/0", "above_valence_band_eV": 0.28, "below_conduction_band_eV": 1.31}, {"charges": "0/-1", "above_valence_band_eV": 1.13, "below_conduction_band_eV": 0.45}, {"charges": "-1/-2", "above_valence_band_eV": 1.24, "below_conduction_band_eV": 0.34}], "formation_energy_with_fermi_level_at_valence_band_top_eV": {"+2": 1.96, "+1": 2.3, "0": 2.51, "-1": 3.64, "-2": 4.88, "-3": 6.72, "-4": 8.68}, "formation_energy_with_fermi_level_in_mid_gap_eV": 2.51, "growth_for_these_energies": {"favours_the_defect": "most", "chemical_potentials_from_elements_at_0_K_eV": {"Si": 0.0}, "in_equilibrium_with": ["the phases into which the crystal would decompose, in its place", "elemental Si"]}, "unpaired_electrons": {"+2": 0, "0": 0, "-1": 1, "-2": 0}, "capture_of_a_carrier": {"charge_before": -1, "captures": "hole", "zero_phonon_line_eV": 1.13, "relaxation_energy_eV": 0.43, "mean_phonon_energy_meV": 19, "huang_rhys_factor": 22.4, "classical_barrier_to_nonradiative_capture_eV": 0.29, "emission_peak_if_radiative_eV": 0.7, "emission_width_at_300_K_eV": 0.36}}, "ground_state": {"method": "r²SCAN+rVV10", "program": "our DFT code", "energy_above_hull_meV_per_atom": 41, "magnetic_order": "none"}, "notes_on_the_results": {"notes": ["Aligned by the mean electrostatic potential, HSE06's valence-band top lies 0.24 eV below r²SCAN+rVV10's, and its conduction-band bottom 0.11 eV above r²SCAN+rVV10's, whose gap is 1.22 eV with the supercell's settings. These values leave out spin–orbit coupling, which narrows the ground state's gap by 0.12 eV. Unless it is said below, a deep level stays put while those edges move, so its depth changes by that edge's shift.", "The level (+2/0) takes more than one electron at once, but there the charge +1 lies 0.07 eV higher, so near that a negative U isn't shown.", "At a charge of +2, its 4 nearest Al (at first 2.43 Å away) move by up to 0.6 Å outwards and 0.3 Å inwards. At a charge of 0, its 4 nearest Al (at first 2.43 Å away) move about 0.25 Å inwards. At a charge of −1, with one unpaired electron and 56% of the atoms' spin on three Al and one Te, one Al atom nearby moves 1.0 Å towards the site, and then has 1 Si at 2.48 Å, 2 Al at 2.72 to 2.90 Å and 1 Te at 3.12 Å, while one other Al atom moves 0.8 Å towards the site. At a charge of −2, one Al atom nearby moves 1.0 Å towards the site, and then has 1 Si at 2.48 Å, 2 Al at 2.65 to 2.80 Å and 1 Te at 3.14 Å, while 3 other Al atoms move 0.5 to 0.9 Å towards the site.", "At a charge of −4 it or the atoms near it can rearrange, but the best such structure that was found misses being stable by 0.63 eV where it comes nearest: its 4 nearest Al (at first 2.43 Å away) move about 0.75 Å inwards.", "These energies put the crystal 41 meV per atom above its competing phases of other formulas, so it is taken as level with them, which narrows the chemical potentials' range or fixes them.", "At a charge of −1 the defect can capture a hole from the valence-band top, which frees 1.13 eV. The atoms then move, by 5.4 amu^½ Å in mass-weighted distance, and give 0.43 eV to phonons, so the emission peaks at 0.70 eV. Of that relaxation, 0.03 eV is the correction for the cell's size, mostly for the ions' polarisation beyond it. The motion and its forces are only those within the cell. By the forces that set off that motion, the phonons' mean energy is 19 meV, and so the Huang–Rhys factor is 22. That makes the band 0.21 eV wide at half its height in the cold, and 0.36 eV at 300 K. The two states' parabolas cross 0.29 eV up, which is the classical barrier to capture without light. Any error in HSE06's gap passes into these energies. Stiff modes rule the phonons' mean energy, so the Huang–Rhys factor is a lower bound. In our tests in GaN, this method's emission peaks were 0.15 to 0.9 eV too low.", "That near the valence-band top, and at so high a charge, (+2/0) may not lie in the gap at all, given the error of the correction for the cell's size.", "With the Fermi level at the valence-band top, Te on Si's site and a distant vacancy of Te together cost 1.0 eV less, so there this vacancy may turn into such a pair.", "The size correction reaches 2.8 eV, so the energy at a charge of −3 and −4 is less sure. The charge −1 is stable by only 0.06 eV, which is within this method's error, so it may not be stable at all. Only the nearest neighbours are listed, so longer bonds may be left out."]}, "run_times": {"this_property": ["Our DFT code, r²SCAN single point, 2 runs (8 atoms): 4 s (75 k-points) and 9 s (200 k-points) on 4 vCPUs.", "Our DFT code, r²SCAN single point with band energies, 3 runs (8 atoms, 75 k-points): from 5 s (bands at 6 k-points) to 8 s (bands at 22 k-points) on 4 vCPUs, summing to 20 s.", "Our DFT code, HSE06 single point with band energies (8 atoms, 75 k-points, bands at 3 k-points): 58 s on 16 vCPUs (AMD EPYC).", "Our DFT code, r²SCAN single point with band energies (8 atoms, 5×5×5 k-mesh, bands at 4 k-points): 7 s on 4 vCPUs (AMD EPYC).", "Our DFT code, r²SCAN DFPT Γ-point phonons, permittivity and Born charges with their ground state (8 atoms, 147 k-points, 8×8×8 k-mesh for the density and further k-points of its own for the field's response): 28 s on 16 vCPUs (AMD EPYC).", "pydefect, finite-size charge corrections, 30 runs: 2 to 3 s each on 4 vCPUs, summing to 70 s.", "Its runs, timed or not, include those on the perfect crystal, and any on an element, but not those behind its hull of competing phases."]}}